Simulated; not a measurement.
{"fragment": "CO", "formula": "CO", "covered_by": "Si*, 26 in the cell, or 15.7 a nm²", "face": "tetragonal MoSi₂(112)", "about": "Part of a network of reactions for the thermal atomic layer deposition of MoSi2 on itself. The slab was cut from the crystal at rev-vdW-DF2's lattice (a = 3.215, c = 7.867 Å), and is 8.3 Å thick, with its lowest 57% of atoms held and Si outermost. In rev-vdW-DF2 it had the lowest surface energy of 19 endings of 9 low-index faces that aren't polar, each in its smallest cell, at chemical potentials midway between those of the film's equilibria with its two neighbouring solids. In rev-vdW-DF2's tests of this slab with Cl, CO and an adatom, a finer k-mesh than the energies' moved an energy of adsorption by up to 0.02 eV (1.8%), a wider cell (where the site was the same) by 0.03 eV (2.3%), and more held layers by 0.09 eV (7.4%), where the percentages are of those energies' mean size. Its outer atoms shift off their symmetric places, in patterns that lie within 0.02 eV a cell of one another. The film is taken to be this form of the crystal, though it may grow in another, or be amorphous.", "method": "Plane-wave PAW DFT in our DFT code. rev-vdW-DF2 made the structures and vibrations, from starts that learned potentials proposed, and r²SCAN+rVV10, optB88-vdW and RPBE are single points on those structures. optB88-vdW is close kin to rev-vdW-DF2, so their agreement shows little. RPBE has no dispersion, so it binds large fragments too weakly, to the slab and to each other. A star marks what is adsorbed. Energies are electronic, with no zero-point energy unless they say so. PET-MAD ran with D3 dispersion. The slab is Mo32Si80, with its lowest 64 atoms held, in a cell of 1.65 nm² by 27.5 Å, with a dipole correction. Its k-mesh is 2×2 shifted for structures and 2×2 shifted for energies, which are extrapolated from a Gaussian smearing of 0.2 eV. Each energy had a search for lower electronic states. rev-vdW-DF2's also tested for a magnet, and the other methods have spin only where it found one. In a bond or a structure the slab's atoms are marked (s) and the layer's (l), and z is from the slab's highest atom under the layer alone. Atoms count as bonded within 1.22 times the sum of their covalent radii plus 0.1 Å, and hollows of different stacking aren't told apart. Wavenumbers are with the slab held still, so by the reduced mass the stretch of a bond to one of its atoms is too low, by up to about half where that atom is much the lighter. The layer is held still too, so the stretch of a heavy atom's bond to one of its light atoms can be several times too low. The layer serves as the surface. Its atoms stay near their places in the lowest arrangement found in which all touch the slab, and none of the slab's moves by over about 1.8 Å. Each energy is taken against that layer alone. Whatever the equation names is added to the whole layer. Whether such a layer would form, or last at a process's temperature, isn't tested here.", "the_layer_alone_in_rev-vdW-DF2": {"copies_by_their_bonds": {"Si to 1 Si": 10, "Si to 1 Mo and 2 Si": 4, "Si to 1 Mo and 3 Si": 4, "Si to 1 Mo and 4 Si": 2, "Si to 2 Si": 2, "Si to 1 Mo and 1 Si": 2, "Si to 4 Si": 1, "Si to 3 Si": 1}, "contacts_of_bonding_length_between_copies": {"Si–Si": 41}, "it_rebuilds_the_face": "It moves atoms of the slab by up to about 1.4 Å."}, "known_errors": ["Against 9 binding energies of H, O and small molecules on Ru, Rh and Ir, derived from measurements, the mean absolute error was 0.33 eV (29% of the mean size) in rev-vdW-DF2, 0.49 (43%) in r²SCAN+rVV10, 0.33 (29%) in optB88-vdW and 0.29 (25%) in RPBE. In rev-vdW-DF2, all of them were too strong. RPBE's error is mostly that of NH₃ and two alkanes, which it binds too weakly or not at all. In rev-vdW-DF2, 7 differences between them of over 0.2 eV (0.61 on average) were 25% off, and 100% had the right sign. So rev-vdW-DF2 missed our pass mark (0.2 eV and 25%, with differences under 50% off and 85% right in sign). Trends between faces are barely tested. No measured case had a halogen, a precursor or a large ligand, or was on Mo or a compound.", "That check is of clean faces. Among spectators only two values were checked, water's binding among O on Ru and CO's barrier to burning among O on Rh (with 0.44 of a layer, against the measured 0.5), and the mean absolute error was 0.18 eV (20% of the mean size) in rev-vdW-DF2, 0.33 (37%) in r²SCAN+rVV10, 0.18 (21%) in optB88-vdW and 0.27 (30%) in RPBE. These are too few for a pass.", "A lower arrangement may exist. A fragment that is no step's reactant has seldom had such a start.", "Of 161 random states and tops on covered faces, a search twice as long from another seed found one lower by over 0.1 eV for 29 (18%), by 1.12 eV at most, and only a higher one for 25. It found one for 1 of the 2 that had none.", "In 14 random cases with no spin in the narrower cells, VASP's r²SCAN+rVV10 gave the saddles' heights over their two ends within 0.008 eV of this program's on average (1.0% of their mean size), and 0.04 eV at worst."], "search": "The learned potential PET-MAD relaxed 40 starts, and then 16 changes to the lowest. Another learned potential relaxed the lowest again, with more starts. DFT relaxed 3 of the proposed structures.", "reaction": "CO(g) → CO*", "its_energy_eV": {"covered": {"r²SCAN+rVV10": -1.0, "optB88-vdW": -1.45, "RPBE": -0.64, "signs": "agree"}, "clean": {"rev-vdW-DF2": -0.76, "r²SCAN+rVV10": -0.72, "optB88-vdW": -0.73, "RPBE": -0.32}}, "rise_from_the_clean_face_eV": {"rev-vdW-DF2": -0.26, "r²SCAN+rVV10": -0.29, "optB88-vdW": -0.72, "RPBE": -0.32, "range": "0.46 eV, 116% of their mean size (0.46 eV without RPBE)", "signs": "agree"}, "in_rev-vdW-DF2": {"bonded": "C to 1 Si", "bonded_on_the_clean_face": "C to 1 Mo", "bonds_to_the_slab_Å": {"C1–Si(l)": [1.86]}, "own_bonds_Å": {"C1–O2": 1.15}, "bader_charge_e": -0.46, "bader_charges_e": {"C1": 0.58, "O2": -1.04}, "work_function_eV": {"the_layer_alone": 4.7, "with_it": 4.66}, "structure_Å": "C1 0.00 0.00 3.88; O2 0.28 0.27 4.96; Si(l) -0.47 -0.55 2.17"}, "notes": ["Some of the clean face's values are from a cell of another width."], "doubts": ["Some of these results are doubtful; see the notes after them."], "notes_on_the_results": {"doubts": ["CO* moves distant atoms of the slab or the layer by up to 1.39 Å, so its energy may include a change of the face itself.", "The layer itself may not last. In rev-vdW-DF2 a structure of it in which a copy rose out of contact with the slab lay 0.45 eV lower, and was set aside."]}, "run_times": ["a search for a fragment's layers with the learned potential PET-MAD (151 atoms): 5,990 s on 16 vCPUs (AMD EPYC).", "anneals by molecular dynamics, and relaxations with a learned potential, and not DFT, 2 runs (138 to 140 atoms): 32 to 97 s each on one shared H100.", "relaxations with a learned potential, and not DFT, 3 runs (138 to 140 atoms): 2 to 12 s each on one shared H100.", "rev-vdW-DF2 relaxation of a slab in our DFT code, 15 runs (138 to 140 atoms): 111 to 1,508 s each on 16 vCPUs (AMD EPYC, Intel Xeon).", "rev-vdW-DF2 single point on a slab in our DFT code, with a search for lower electronic states, 4 runs (138 to 140 atoms): 105 to 270 s each on 16 vCPUs (AMD EPYC, Intel Xeon).", "a search for a fragment's poses with the learned potential PET-MAD (140 atoms): 314 s on 16 vCPUs (AMD EPYC).", "r²SCAN+rVV10 single point on a slab in our DFT code, with a search for lower electronic states, 2 runs (138 to 140 atoms): 118 to 178 s each on 16 vCPUs (AMD EPYC, Intel Xeon).", "optB88-vdW single point on a slab in our DFT code, with a search for lower electronic states, 2 runs (138 to 140 atoms): 51 to 59 s each on 16 vCPUs (AMD EPYC, Intel Xeon).", "RPBE single point on a slab in our DFT code, with a search for lower electronic states, 2 runs (138 to 140 atoms): 31 to 67 s each on 16 vCPUs (AMD EPYC, Intel Xeon).", "rev-vdW-DF2 force constants of an adsorbate by finite differences in our DFT code (140 atoms): 1,039 s on 16 vCPUs (Intel Xeon)."]}